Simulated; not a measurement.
{"formula": "YInMo2O8", "space_group": "P-3m1", "property": "refractive index and optical absorption", "method": {"name": "r²SCAN+U by independent particles, moved to HSE06's gap, without excitons, local fields, phonons or spin–orbit coupling", "program": "dft", "known_error": "In our tests on 54 crystals with direct gaps over 1.2 eV, it missed the refractive index measured below the gap by 3% on average, while Abbe numbers were about a quarter too high, and absorption near the edge was often only half the measured."}, "notes": ["The onsets share the error of HSE06's gap. In our tests on 35 oxides of early transition metals to which it gave over 4 eV, HSE06's gap was always wider than the measured one, mostly an edge of absorption, by 1.0 eV on average.", "The remaining notes are on the crystal's structure and ground state.", "In our tests on oxides, the gap in r²SCAN with a U missed measured ones by 0.5 eV on average, and was about as often too wide as too narrow."], "values": {"refractive_index_at_long_wavelengths": 1.93, "electronic_permittivity": 3.74, "refractive_index_at_589_nm": 2.0, "refractive_index_at_589_nm_by_polarisation": {"across c": 1.99, "along c": 2.01}, "birefringence_at_long_wavelengths": 0.028, "birefringence_at_589_nm": 0.02, "abbe_number": 21, "onset_of_direct_absorption_at_1_per_μm_eV": 4.03, "onset_above_band_gap_eV": 0.02, "onset_of_direct_absorption_at_10_per_μm_eV": 4.39, "direct_absorption_at_589_nm_per_μm": 0, "efficiency_of_an_ideal_solar_cell_0.5_μm_thick_by_direct_absorption_percent": 0.0}, "structure": {"cell": {"a": 5.978, "c": 7.432}, "sites": [["Y", "1a", 0, 0, 0], ["In", "1b", 0, 0, 0.5], ["Mo", "2d", "1/3", "2/3", 0.2643], ["O", "2d", "1/3", "2/3", 0.4956], ["O", "6i", 0.1702, 0.8298, 0.1868]], "relaxed_in": "r²SCAN+U (U = 2.7 eV on Mo)", "starting_structure": "a calculated one from the Open Quantum Materials Database"}, "ground_state": {"method": "r²SCAN+U", "program": "dft", "energy_above_hull_meV_per_atom": 161, "magnetic_order": "none"}, "notes_on_the_results": {"notes": ["Every transition is moved up by 0.68 eV, which makes the least direct gap 4.01 eV, as in HSE06. That is also its band gap.", "The transition across r²SCAN+U's least direct gap, at A, is allowed: its Kane energy 2|p|²/m is 1.15 eV, as a mean over polarisations (1.7 across c and 0.00 along c). That is summed over the 2 transitions within about 0.03 eV of the lowest.", "Some polarisation reaches 1 per μm at 4.02 eV, and at 4.31 eV all of them do, a spread of 0.29 eV. By axis, it is first reached at 4.02 eV across c and 4.31 eV along c.", "Up to 11 eV, the mean ε₂, smoothed by 0.1 eV, has peaks of 2.4 at 4.7 eV, 7.8 at 5.9 eV, 4.7 at 8.2 eV and 3.6 at 10.1 eV."]}, "run_times": {"this_property": ["HSE06 single point with band energies (12 atoms, 36 k-points, bands at 4 k-points): 15 s on 16 vCPUs (AMD EPYC).", "r²SCAN+U single point with independent-particle optics (12 atoms, 240 k-points, 111 bands, k·p interpolation between the k-points): 68 s on 4 vCPUs (AMD EPYC).", "r²SCAN+U single point with independent-particle optics (12 atoms, 240 k-points, 1 k-point for the optics, 37 empty bands): 25 s on 4 vCPUs (AMD EPYC).", "Together these used 10 vCPU-minutes."]}}